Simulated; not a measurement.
{"formula": "Ca4Mg3", "space_group": "P6/mmm", "property": "Bader charges", "method": {"name": "r²SCAN, with Bader's analysis of the density", "program": "our DFT code", "known_error": "In our tests on over 100 crystals, our DFT code's and VASP's mean charges of an element differed by 0.01 e in the median, and by about 0.3 e at most, in perchlorates, where our DFT code's match a calculation with all the electrons."}, "notes": ["Sites are numbered by element in the order of the structure's list, and are given only where an element's atoms differ by 0.05 e or more.", "A Bader charge is not an oxidation state: in a salt it's usually smaller, and in an alloy it also counts how the atoms share the space.", "Our own script averages the atoms' charges, and gives any maximum of the density on a bond between two like atoms of a non-metal or metalloid to those atoms.", "Electrons between the atoms, as in an electride, count as an atom's unless the density has a maximum there."], "caution": "The crystal's structure or ground state is in some doubt; see the notes after the results.", "structure": {"cell": {"a": 6.362, "c": 6.707}, "sites": [["Ca", "2c", "1/3", "2/3", 0], ["Ca", "2e", 0, 0, 0.2542], ["Mg", "3g", 0.5, 0, 0.5]], "relaxed_in": "r²SCAN", "starting_structure": "a calculated one from the Alexandria database"}, "values": {"mean_charges_e": {"Ca": 0.72, "Mg": -0.96}, "charges_of_unlike_sites_e": {"Ca1": 1.02, "Ca2": 0.43}, "mean_basin_volumes_Å3": {"Ca": 27.5, "Mg": 41.7}}, "ground_state": {"method": "r²SCAN", "program": "our DFT code", "energy_above_hull_meV_per_atom": 58, "magnetic_order": "none"}, "notes_on_the_results": {"notes": ["The remaining notes are on the crystal's structure and ground state.", "Another structure of this formula, one from Alexandria in space group R-3, lies 23 meV per atom below the crystal."]}, "run_times": {"this_property": ["Our DFT code, r²SCAN single point with Bader charges (7 atoms, 8×8×8 k-mesh): 17 s on 4 vCPUs (Intel Xeon)."]}}